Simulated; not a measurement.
{"series": "recombinative desorption, as the face changes (reaction: F* + H* → HF(g); crystal: Ge; cover of the other sites: none; site's atoms: Ge and Sn)", "what_changes": "the face", "about": "These values are gathered from the members' own records, and the series may have further members that aren't given here. A pair of members is compared in the methods that have both. The methods disagree on it if two put it in opposite orders, each by more than any stated margin, and it's otherwise too close to tell if one is within that margin. Signs are counted likewise. A percentage is null where the mean size is within the margin. Agreement between methods doesn't show that they're right.", "quantities": [{"quantity": "the barrier from the lowest earlier minimum on the surface to the saddle, in eV", "methods_and_checks": ["Plane-wave PAW DFT on slabs in the DFT code, with no zero-point terms. A learned potential proposed the structures, r²SCAN+rVV10 converged them, and any other method is a single point on those. This sort of step missed our check against measurements. Against 6 measured barriers to the desorption of H₂ from Si, Ge and diamond, and of HCl and HBr from Ge, with zero-point terms added and the lowest of our mechanisms for each, r²SCAN+rVV10 was off by 0.33 eV on average (15% of their mean size), and too high in 4. On the same structures the error was 0.34 eV (15%) in HSE06-D3(BJ), 0.43 eV (19%) in rev-vdW-DF2, 0.49 eV (21%) in RPBE. Of 8 differences over 0.3 eV between those cases, r²SCAN+rVV10 had the right sign in 8, and was off by 0.63 eV (39%) on average. Most of the references rest on desorption peaks with an assumed prefactor, and are uncertain by about 15%. The largest misses, on diamond, are each for one mechanism. RPBE has no dispersion term, so can put a state that dispersion binds, as it does a large adsorbed molecule, far too high. The methods' agreement is therefore also counted without it."], "members": [{"member": "(001)-2×1, at the two atoms of one dimer (Ge–F and Sn–H)", "r²SCAN+rVV10": 1.62, "HSE06-D3(BJ)": 1.7, "rev-vdW-DF2": 1.4, "RPBE": 1.49}, {"member": "(111)-2×2 with adatoms, at an adatom and the nearest rest atom (Ge–F and Sn–H)", "r²SCAN+rVV10": 1.19, "HSE06-D3(BJ)": 1.3, "rev-vdW-DF2": 0.94, "RPBE": 1.11}], "agreement": {"margin": 0.03, "all methods but RPBE": {"on_each_member's_sign": {"agree": 2, "disagree": 0}, "on_each_pair's_order": {"agree": 1, "disagree": 0}}, "all methods": {"on_each_member's_sign": {"agree": 2, "disagree": 0}, "on_each_pair's_order": {"agree": 1, "disagree": 0}}, "HSE06-D3(BJ) against r²SCAN+rVV10": {"on_each_member's_sign": {"agree": 2, "disagree": 0}, "on_each_pair's_order": {"agree": 1, "disagree": 0}, "mean_difference": 0.095, "mean_absolute_difference_as_percent_of_the_mean_size": 6.8, "mean_absolute_difference_in_changes_between_members_as_percent_of_their_mean_size": 7.0}, "rev-vdW-DF2 against r²SCAN+rVV10": {"on_each_member's_sign": {"agree": 2, "disagree": 0}, "on_each_pair's_order": {"agree": 1, "disagree": 0}, "mean_difference": -0.235, "mean_absolute_difference_as_percent_of_the_mean_size": 16.7, "mean_absolute_difference_in_changes_between_members_as_percent_of_their_mean_size": 7.0}, "RPBE against r²SCAN+rVV10": {"on_each_member's_sign": {"agree": 2, "disagree": 0}, "on_each_pair's_order": {"agree": 1, "disagree": 0}, "mean_difference": -0.105, "mean_absolute_difference_as_percent_of_the_mean_size": 7.5, "mean_absolute_difference_in_changes_between_members_as_percent_of_their_mean_size": 11.6}}}, {"quantity": "the largest rise on the whole way from the reactants to the products, any desorption included, in eV", "methods_and_checks": ["Plane-wave PAW DFT on slabs in the DFT code, with no zero-point terms. A learned potential proposed the structures, r²SCAN+rVV10 converged them, and any other method is a single point on those. This sort of step missed our check against measurements. Against 6 measured barriers to the desorption of H₂ from Si, Ge and diamond, and of HCl and HBr from Ge, with zero-point terms added and the lowest of our mechanisms for each, r²SCAN+rVV10 was off by 0.33 eV on average (15% of their mean size), and too high in 4. On the same structures the error was 0.34 eV (15%) in HSE06-D3(BJ), 0.43 eV (19%) in rev-vdW-DF2, 0.49 eV (21%) in RPBE. Of 8 differences over 0.3 eV between those cases, r²SCAN+rVV10 had the right sign in 8, and was off by 0.63 eV (39%) on average. Most of the references rest on desorption peaks with an assumed prefactor, and are uncertain by about 15%. The largest misses, on diamond, are each for one mechanism. RPBE has no dispersion term, so can put a state that dispersion binds, as it does a large adsorbed molecule, far too high. The methods' agreement is therefore also counted without it."], "members": [{"member": "(001)-2×1, at the two atoms of one dimer (Ge–F and Sn–H)", "r²SCAN+rVV10": 1.62, "HSE06-D3(BJ)": 1.7, "rev-vdW-DF2": 1.4, "RPBE": 1.49}, {"member": "(111)-2×2 with adatoms, at an adatom and the nearest rest atom (Ge–F and Sn–H)", "r²SCAN+rVV10": 1.19, "HSE06-D3(BJ)": 1.3, "rev-vdW-DF2": 0.94, "RPBE": 1.11}], "agreement": {"margin": 0.03, "all methods but RPBE": {"on_each_member's_sign": {"agree": 2, "disagree": 0}, "on_each_pair's_order": {"agree": 1, "disagree": 0}}, "all methods": {"on_each_member's_sign": {"agree": 2, "disagree": 0}, "on_each_pair's_order": {"agree": 1, "disagree": 0}}, "HSE06-D3(BJ) against r²SCAN+rVV10": {"on_each_member's_sign": {"agree": 2, "disagree": 0}, "on_each_pair's_order": {"agree": 1, "disagree": 0}, "mean_difference": 0.095, "mean_absolute_difference_as_percent_of_the_mean_size": 6.8, "mean_absolute_difference_in_changes_between_members_as_percent_of_their_mean_size": 7.0}, "rev-vdW-DF2 against r²SCAN+rVV10": {"on_each_member's_sign": {"agree": 2, "disagree": 0}, "on_each_pair's_order": {"agree": 1, "disagree": 0}, "mean_difference": -0.235, "mean_absolute_difference_as_percent_of_the_mean_size": 16.7, "mean_absolute_difference_in_changes_between_members_as_percent_of_their_mean_size": 7.0}, "RPBE against r²SCAN+rVV10": {"on_each_member's_sign": {"agree": 2, "disagree": 0}, "on_each_pair's_order": {"agree": 1, "disagree": 0}, "mean_difference": -0.105, "mean_absolute_difference_as_percent_of_the_mean_size": 7.5, "mean_absolute_difference_in_changes_between_members_as_percent_of_their_mean_size": 11.6}}}, {"quantity": "the reaction energy, in eV", "methods_and_checks": ["Plane-wave PAW DFT on slabs in the DFT code, with no zero-point terms. A learned potential proposed the structures, r²SCAN+rVV10 converged them, and any other method is a single point on those. This sort of step missed our check against measurements. Against 6 measured barriers to the desorption of H₂ from Si, Ge and diamond, and of HCl and HBr from Ge, with zero-point terms added and the lowest of our mechanisms for each, r²SCAN+rVV10 was off by 0.33 eV on average (15% of their mean size), and too high in 4. On the same structures the error was 0.34 eV (15%) in HSE06-D3(BJ), 0.43 eV (19%) in rev-vdW-DF2, 0.49 eV (21%) in RPBE. Of 8 differences over 0.3 eV between those cases, r²SCAN+rVV10 had the right sign in 8, and was off by 0.63 eV (39%) on average. Most of the references rest on desorption peaks with an assumed prefactor, and are uncertain by about 15%. The largest misses, on diamond, are each for one mechanism. RPBE has no dispersion term, so can put a state that dispersion binds, as it does a large adsorbed molecule, far too high. The methods' agreement is therefore also counted without it."], "members": [{"member": "(001)-2×1, at the two atoms of one dimer (Ge–F and Sn–H)", "r²SCAN+rVV10": 1.23, "HSE06-D3(BJ)": 1.04, "rev-vdW-DF2": 0.88, "RPBE": 0.66}, {"member": "(111)-2×2 with adatoms, at an adatom and the nearest rest atom (Ge–F and Sn–H)", "r²SCAN+rVV10": 0.78, "HSE06-D3(BJ)": 0.71, "rev-vdW-DF2": 0.46, "RPBE": 0.32}], "agreement": {"margin": 0.03, "all methods but RPBE": {"on_each_member's_sign": {"agree": 2, "disagree": 0}, "on_each_pair's_order": {"agree": 1, "disagree": 0}}, "all methods": {"on_each_member's_sign": {"agree": 2, "disagree": 0}, "on_each_pair's_order": {"agree": 1, "disagree": 0}}, "HSE06-D3(BJ) against r²SCAN+rVV10": {"on_each_member's_sign": {"agree": 2, "disagree": 0}, "on_each_pair's_order": {"agree": 1, "disagree": 0}, "mean_difference": -0.13, "mean_absolute_difference_as_percent_of_the_mean_size": 12.9, "mean_absolute_difference_in_changes_between_members_as_percent_of_their_mean_size": 26.7}, "rev-vdW-DF2 against r²SCAN+rVV10": {"on_each_member's_sign": {"agree": 2, "disagree": 0}, "on_each_pair's_order": {"agree": 1, "disagree": 0}, "mean_difference": -0.335, "mean_absolute_difference_as_percent_of_the_mean_size": 33.3, "mean_absolute_difference_in_changes_between_members_as_percent_of_their_mean_size": 6.7}, "RPBE against r²SCAN+rVV10": {"on_each_member's_sign": {"agree": 2, "disagree": 0}, "on_each_pair's_order": {"agree": 1, "disagree": 0}, "mean_difference": -0.515, "mean_absolute_difference_as_percent_of_the_mean_size": 51.2, "mean_absolute_difference_in_changes_between_members_as_percent_of_their_mean_size": 24.4}}}]}